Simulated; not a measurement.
{"formula": "Cu7Ag", "space_group": "Fm-3m", "property": "lattice thermal conductivity", "of": {"temperature_K": 600}, "method": {"name": "the phonons' Boltzmann equation with three-phonon, four-phonon and isotope scattering but none by electrons, and wave-like tunnelling between branches, on forces from r²SCAN", "program": "The DFT code, phono3py 4.13 and FourPhonon 1.3, with our own scripts for the force constants", "known_error": "In our test on six metals, against the lattice's part in published calculations that have the electrons' scattering, three came within 15% and three were about 2 to 4 times too high, and four carbides and nitrides that we checked for their high values were 4 to 9 times too high."}, "notes": ["The conductivity is the ordered model's. Scattering by disorder is left out, so the disordered alloy's may be several times lower, above all where it mixes unlike masses.", "The conductivity is a mean over directions, for the perfect lattice as it is at 0 K, whether or not that survives to this temperature.", "The force constants were fitted to the forces in 62 randomly displaced supercells, without the long-range forces of Born charges, which need a gap.", "In r²SCAN the crystal has no gap, or one of under 0.1 eV. Heat that electrons carry, which is most of a good metal's, is left out, and so is their scattering of phonons. In our test, InAs, InSb and black phosphorus, whose calculated gaps are under 0.1 eV, came within 13% of their measured conductivities. Cu, TiC and θ-TaN came within 15% of the lattice's part in published calculations that have that scattering, but W was 4 times as high. Al was about 2 to 3.5 times as high as published even without it. TiN, HfN, TaC and NbC, which were checked for their high values, were 4 to 9 times as high as published lattice parts.", "The strongest bonds set the cubic forces' share, which says little of a loosely held atom.", "The carriers' medians are weighted by the heat that each mode carries, and that of the free path needn't be the product of the other two. These medians follow whichever modes still carry the heat, so more scattering can raise them.", "Branches are counted from the lowest at each wavevector.", "The phonons' mesh has 1,331 wavevectors, and a listed mode's share of the heat is that of all its equivalent wavevectors together. The modes nearest Γ also stand for the longer waves that the mesh misses, so their shares, and those of the lowest frequencies, depend on the mesh. The four-phonon rates are sampled at random, so the lifetime and share of a mode that is scattered mostly that way can be far off.", "Tunnelling between branches is in the conductivity, and is left out of the shares of the heat and of the medians. Tunnelling isn't calculated again for any figure in grains, with one isotope or without four-phonon scattering.", "The grains' walls are taken to scatter every phonon.", "This cell is nearly made up of copies of a smaller one, whose branches it folds together, so tunnelling's share isn't settled. In our test, on structures that a learned potential relaxed and with its forces, practically pure MgO, Si and AlN in cells of 16 to 64 atoms got 11 to 25% less conductivity than in their own cells, and up to 22% of it counted as tunnelling, against under 1%.", "The heat capacity and the diffusivity too are the vibrations' alone.", "The supercells' electrons are smeared by 0.2 eV, which weakens any anomaly that comes from the Fermi surface.", "Wavevectors q are in the reciprocal axes of the conventional cell."], "caution": "Some of these results are doubtful; see the notes after them.", "structure": {"cell": {"a": 7.315}, "sites": [["Cu", "4a", 0, 0, 0], ["Cu", "24d", 0, 0.25, 0.25], ["Ag", "4b", 0.5, 0.5, 0.5]], "relaxed_in": "r²SCAN", "starting_structure": "an ordered model of a disordered alloy, made by putting other elements into a structure from the Materials Project or the Crystallography Open Database and relaxing it with the learned potential PET-OMat"}, "values": {"conductivity_W_per_m_K": 2.3, "isotopically_pure_conductivity_W_per_m_K": 2.3, "conductivity_in_100_nm_grains_W_per_m_K": 2.1, "lattice_thermal_diffusivity_mm2_per_s": 0.68, "isochoric_heat_capacity_MJ_per_m3_K": 3.34, "heat_carriers": {"median_free_path_nm": 2.6, "median_speed_km_per_s": 2.3, "median_lifetime_ps": 1.1, "percent_of_heat_capacity_that_carries_half_the_heat": 3.9}, "frequency_below_which_heat_is_carried_cm-1": {"50%": 85, "90%": 160}, "percent_of_heat_by_frequency_cm-1": {"0 to 20": 4, "20 to 40": 20, "40 to 60": 10, "60 to 80": 13, "80 to 100": 15, "100 to 120": 12, "120 to 140": 9, "140 to 160": 7, "160 to 180": 4, "180 to 200": 2, "over 200": 4}, "percent_of_heat_by_branch": {"1": 21, "2": 17, "3": 22, "4": 6, "5": 2, "6": 3, "7 to 24": 29}, "modes_that_carry_the_most_heat": [{"branch": 3, "at": "q = (1/11, 1/11, 1/11)", "equivalent_wavevectors": 8, "frequency_cm-1": 37, "speed_km_per_s": 5.0, "lifetime_ps": 8.7, "percent_of_heat": 5.6}, {"branch": 3, "at": "q = (2/11, 0, 0)", "equivalent_wavevectors": 6, "frequency_cm-1": 37, "speed_km_per_s": 4.4, "lifetime_ps": 12, "percent_of_heat": 4.2}, {"branch": 3, "at": "q = (3/11, 1/11, 1/11)", "equivalent_wavevectors": 24, "frequency_cm-1": 65, "speed_km_per_s": 4.6, "lifetime_ps": 2.2, "percent_of_heat": 2.5}, {"branch": 1, "at": "q = (3/11, 1/11, 1/11)", "equivalent_wavevectors": 24, "frequency_cm-1": 33, "speed_km_per_s": 2.7, "lifetime_ps": 5.2, "percent_of_heat": 2.0}, {"branch": 3, "at": "q = (2/11, 2/11, 0)", "equivalent_wavevectors": 12, "frequency_cm-1": 57, "speed_km_per_s": 4.7, "lifetime_ps": 3.0, "percent_of_heat": 1.9}, {"branch": 1, "at": "q = (1/11, 1/11, 1/11)", "equivalent_wavevectors": 8, "frequency_cm-1": 16, "speed_km_per_s": 2.2, "lifetime_ps": 16, "percent_of_heat": 1.9}, {"branch": 2, "at": "q = (1/11, 1/11, 1/11)", "equivalent_wavevectors": 8, "frequency_cm-1": 16, "speed_km_per_s": 2.2, "lifetime_ps": 16, "percent_of_heat": 1.9}, {"branch": 3, "at": "q = (4/11, 2/11, 0)", "equivalent_wavevectors": 24, "frequency_cm-1": 86, "speed_km_per_s": 4.2, "lifetime_ps": 1.6, "percent_of_heat": 1.4}], "heat_capacity_weighted_anharmonic_linewidth_percent_of_frequency": 5.6, "cubic_forces_at_classical_thermal_displacements_percent_of_harmonic": 26, "four_phonon_percent_of_heat_carrying_phonons_scattering": 21, "tunnelling_percent_of_conductivity": null}, "ground_state": {"method": "r²SCAN", "program": "dft", "energy_above_hull_meV_per_atom": 71, "magnetic_order": "none"}, "notes_on_the_results": {"notes": ["The conductivity would be 30% higher without four-phonon scattering, and 1% lower in the relaxation-time approximation.", "Our own correction for the longest sound waves, which phono3py's mesh samples poorly, gives 6% of the conductivity.", "At 600 K its phonons are strongly damped. Heat then also shifts their frequencies, which is left out, and can change the value by a third or more.", "A separate calculation of its harmonic spectrum, by frozen waves, found no imaginary mode at its own wavevectors.", "The remaining notes are on the crystal's structure and ground state.", "Another structure of this formula, one from OQMD in space group Pmmm, lies 20 meV per atom below the crystal."]}, "run_times": {"this_property": ["Drawing of randomly displaced supercells: 1 s on 4 vCPUs (AMD EPYC).", "r²SCAN single point, 66 runs: from 18 s (32 atoms, 45 k-points) to 69 s (40 atoms, 80 k-points) on 16 vCPUs, summing to 35 min.", "phono3py and FourPhonon, phonon Boltzmann transport with three-phonon scattering and randomly sampled four-phonon processes, after a fit of force constants to given forces (8 atoms, 1,331 three-phonon q-points): 68 s on 16 vCPUs (Intel Xeon).", "Together these used 9.7 vCPU-hours."]}}